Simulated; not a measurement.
{"formula": "RbPb2P5O15", "space_group": "Pc", "property": "Bader charges", "method": {"name": "r²SCAN, with Bader's analysis of the density", "program": "our DFT code", "known_error": "In our tests on over 100 crystals, our DFT code's and VASP's mean charges of an element differed by 0.01 e in the median, and by about 0.3 e at most, in perchlorates, where our DFT code's match a calculation with all the electrons."}, "notes": ["Sites are numbered by element in the order of the structure's list, and are given only where an element's atoms differ by 0.05 e or more.", "A Bader charge is not an oxidation state: in a salt it's usually smaller, and in an alloy it also counts how the atoms share the space.", "Our own script averages the atoms' charges, and gives any maximum of the density on a bond between two like atoms of a non-metal or metalloid to those atoms.", "The values leave out spin–orbit coupling.", "The remaining notes are on the crystal's structure and ground state.", "The gap in r²SCAN is typically 20 to 30% too narrow, by our tests.", "With spin–orbit coupling a gap in r²SCAN is usually too narrow, so it needn't be nearer the real one than the gap without."], "caution": "The crystal's structure or ground state is in some doubt; see the notes after the results.", "structure": {"cell": {"a": 8.582, "b": 7.149, "c": 13.67, "beta": 128.18}, "sites": [["Rb", "2a", 0.0072, 0.1396, 0.0059], ["Pb", "2a", 0.19, 0.3326, 0.3681], ["Pb", "2a", 0.596, 0.3517, 0.2851], ["P", "2a", 0.1044, 0.3957, 0.6029], ["P", "2a", 0.4061, 0.1401, 0.992], ["P", "2a", 0.4298, 0.1516, 0.7887], ["P", "2a", 0.7675, 0.3607, 0.6168], ["P", "2a", 0.8166, 0.0358, 0.1959], ["O", "2a", 0.019, 0.4328, 0.471], ["O", "2a", 0.2079, 0.447, 0.1945], ["O", "2a", 0.2461, 0.2182, 0.6496], ["O", "2a", 0.2977, 0.0329, 0.4786], ["O", "2a", 0.3413, 0.2106, 0.861], ["O", "2a", 0.3895, 0.3014, 0.0551], ["O", "2a", 0.4377, 0.0562, 0.2841], ["O", "2a", 0.5741, 0.3542, 0.4893], ["O", "2a", 0.6041, 0.2705, 0.834], ["O", "2a", 0.6338, 0.0929, 0.0575], ["O", "2a", 0.799, 0.1116, 0.2904], ["O", "2a", 0.7918, 0.1849, 0.6985], ["O", "2a", 0.8268, 0.4724, 0.1976], ["O", "2a", 0.9338, 0.3067, 0.6021], ["O", "2a", 0.9984, 0.0843, 0.2099]], "relaxed_in": "r²SCAN", "starting_structure": "a measured one from the Crystallography Open Database"}, "values": {"mean_charges_e": {"Rb": 0.9, "Pb": 1.6, "P": 3.86, "O": -1.56}, "charges_of_unlike_sites_e": {"O1": -1.54, "O2": -1.54, "O3": -1.61, "O4": -1.53, "O5": -1.6, "O6": -1.53, "O7": -1.53, "O8": -1.54, "O9": -1.54, "O10": -1.62, "O11": -1.54, "O12": -1.61, "O13": -1.53, "O14": -1.63, "O15": -1.52}, "mean_basin_volumes_Å3": {"Rb": 25.4, "Pb": 22.5, "P": 2.9, "O": 16.2}}, "ground_state": {"method": "r²SCAN", "program": "our DFT code", "energy_above_hull_meV_per_atom": 10, "magnetic_order": "none"}, "notes_on_the_results": {"notes": ["The remaining notes are on the crystal's structure and ground state.", "The ground state's band edges weren't searched for again with spin–orbit coupling, so its gap with that may be too wide."]}, "run_times": {"this_property": ["Our DFT code, r²SCAN single point with Bader charges (46 atoms, 72 k-points): 55 s on 16 vCPUs (AMD EPYC)."]}}